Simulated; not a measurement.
{"material": "amorphous SiO₂/largely crystalline HfO₂ with an oxide layer of 50% Al and 50% Sn", "family": "dipole layers between amorphous silica and largely crystalline hafnia", "design": {"dopant": "Al", "codopant": "Sn", "share": 50}, "added_cations_1e14_per_cm2": {"Al": 3.63, "Sn": 3.63}, "method": "Learned potentials made this structure. NEP89 quenched the two films, and PET-MAD relaxed them, and then, with every mass set to 25 u, melted the middle of the stack at 5000 K, held it at 3200 K for 4.5 ps, cooled it to 1400 K in 9 ps and then to 100 K, and relaxed it. r²SCAN at 500 eV (PAW, Γ point, dipole correction) then relaxed it for up to 12 steps, towards 0.12 eV/Å. Atoms tagged 0 stayed where the potentials put them, and those tagged 2 moved as one body. The undoped stacks' and crystalline oxides' values were calculated beforehand in the DFT code, with the same PAW files. A threshold shift is the vacuum step of a blank, which is the same stack with a layer of HfO₂, less this stack's.", "check_against_measurements": "This method missed its check: for six elements, differences between mean shifts were 0.32 V off, where 0.25 was allowed and predicting no change gives 0.44. That supports a large change's direction, and not its size. The other quantities are unchecked. Measured with Al alone, in other stacks: +40 mV for each 10¹⁴/cm² (Suarez-Segovia et al., IEEE Electron Device Letters), and +0.12 V for 0.56 nm of its oxide (Zheng et al., IEEE Transactions on Electron Devices, 2022). No measured shift was compared for Sn.", "limits": "There is no silicon channel, gate metal or fixed charge, and the layer was put at the interface by hand. The potentials have no explicit long-range electrostatics. PET-MAD's energies favour large dipoles more than r²SCAN's do, so it probably exaggerates differences between layers. The slab's free faces can set its gap. The melt's height is fixed by an assumed volume for each oxide, which the added thickness mostly repeats.", "note": "This is one small glass. Its step scatters from glass to glass by 0.6 to 1.2 V, depending on the layer, so only the mean of many is a prediction. A state's shares are as the DFT code divides it among the atoms, and another division would give other shares.", "zero_of_the_shifts": "The blank only adds HfO₂ to HfO₂, which should shift nothing, yet its vacuum step lies 0.26 ± 0.05 V from that of the stack with no layer, for an unknown cause. So the zero of these shifts is unsure by about that much, and those from the blank were mostly more negative than the measured ones.", "threshold_shift_of_all_cells_V": {"mean": 0.034, "standard_error": 0.079, "cells": 118, "mean_from_the_stack_with_no_layer": 0.298}, "r2SCAN": {"vacuum_step_hafnia_less_silica_eV": -0.915, "slab_gap_eV": 2.771, "highest_filled_state_shares": {"Si": 0.0, "O": 0.95, "Hf": 0.05, "Al": 0.0, "Sn": 0.0}, "lowest_empty_state_shares": {"Si": 0.04, "O": 0.57, "Hf": 0.02, "Al": 0.01, "Sn": 0.37}, "threshold_shift_V": -1.106, "largest_force_left_eV_per_angstrom": 0.075, "dopants": {"Al": {"effective_coordination_number": 3.95, "oxygen_bond_angstrom": 1.772, "share_of_its_oxygens_on_Si": 0.27, "share_of_its_oxygens_on_Hf": 0.67}, "Sn": {"effective_coordination_number": 4.8, "oxygen_bond_angstrom": 2.017, "share_of_its_oxygens_on_Si": 0.22, "share_of_its_oxygens_on_Hf": 0.72}}, "Si_O_Si_bridges": 44, "oxygens_on_one_Si": 8, "O_O_bonds": 0}, "structure_from_the_learned_potentials": {"cell_angstrom": [10.5, 10.5, 29.0], "elements": "Si O O Si O O Si O O O O O O O O O O O Si Si O Si O O O O Si Si O O Si O O Si Si O Si O Si Si O O O O Si Si O O O O O O O Si Si O O O Si Si Si O O Si O O O Si O O O Si O Hf Hf O Hf O O O Hf O O Hf O O O O O O Hf Hf Hf O O O O Hf O Hf Hf O O Hf Hf O O Hf O Hf Hf O Hf O Hf O Hf O O O O O Hf O O Hf O O O Hf O O O O O O O O O O O Hf O Hf Al O Sn O Sn O O O Al Al Sn Al O Sn O O O O O O O O", "tags": "1101100101110010011011110110010001000101000001111001001000110110100010101112221221122122211212112222111212211222211211112211221211212112212211121111111111111111111111", "positions_angstrom": [[4.285, 9.94, 11.617], [3.321, 6.708, 9.853], [6.627, 9.704, 5.501], [9.114, 2.551, 11.794], [2.48, 2.876, 17.212], [6.718, 4.893, 7.695], [4.509, 2.993, 8.408], [5.89, 2.913, 9.251], [7.6, 8.615, 7.793], [10.194, 1.309, 12.11], [4.582, 6.562, 13.966], [7.204, 10.018, 9.887], [5.556, 5.339, 5.358], [1.045, 4.351, 6.019], [4.07, 9.868, 10.005], [8.348, 3.036, 8.358], [1.243, 9.675, 5.632], [7.364, 4.866, 10.253], [1.985, 6.413, 10.753], [0.204, 8.68, 6.408], [4.425, 8.422, 12.129], [7.188, 0.293, 11.308], [3.07, 0.176, 12.378], [0.999, 7.614, 10.378], [4.457, 6.346, 7.477], [7.768, 1.815, 11.231], [4.234, 6.844, 12.45], [7.862, 9.688, 6.578], [9.864, 2.401, 6.321], [1.309, 5.008, 10.352], [4.021, 10.445, 8.518], [7.293, 3.114, 5.91], [2.915, 6.08, 5.385], [0.916, 3.457, 10.035], [3.371, 5.82, 8.54], [4.822, 3.277, 6.829], [7.117, 3.914, 8.939], [9.04, 7.96, 9.781], [1.555, 5.878, 6.274], [6.784, 6.177, 11.057], [3.652, 4.265, 8.958], [3.831, 10.454, 5.397], [1.917, 5.953, 7.855], [3.85, 1.557, 8.607], [6.113, 4.17, 6.356], [9.91, 10.184, 11.967], [6.588, 7.415, 10.013], [9.686, 5.876, 14.071], [5.695, 0.232, 11.911], [1.891, 1.73, 6.25], [5.171, 9.845, 7.536], [1.875, 2.548, 11.034], [8.015, 0.734, 7.067], [0.844, 2.901, 6.755], [8.296, 6.688, 13.844], [9.223, 9.119, 5.9], [2.683, 10.059, 7.682], [0.941, 3.118, 8.368], [0.008, 8.588, 9.58], [7.572, 8.513, 9.381], [2.395, 0.167, 6.195], [2.643, 6.441, 12.235], [7.753, 6.643, 12.299], [8.362, 2.306, 6.887], [10.474, 9.951, 10.467], [4.749, 7.971, 5.479], [0.517, 7.113, 6.017], [4.431, 6.442, 5.863], [5.285, 5.908, 11.606], [0.293, 8.938, 8.016], [9.888, 3.336, 10.612], [5.069, 9.499, 5.937], [2.406, 0.62, 19.158], [1.836, 9.536, 18.195], [9.349, 0.201, 18.008], [3.777, 9.111, 21.823], [4.894, 7.363, 22.111], [6.259, 0.36, 23.584], [10.357, 6.979, 20.036], [3.775, 5.617, 21.823], [4.892, 0.362, 22.109], [5.648, 6.042, 17.65], [4.846, 2.533, 18.037], [7.558, 9.106, 23.212], [3.777, 2.114, 21.821], [7.662, 7.408, 19.793], [9.027, 5.609, 21.823], [6.303, 2.106, 21.625], [8.702, 0.356, 23.634], [3.349, 6.38, 16.271], [5.393, 5.852, 15.568], [2.309, 9.11, 23.216], [1.417, 5.624, 19.572], [3.453, 3.864, 23.635], [7.535, 0.597, 18.872], [5.147, 3.981, 19.982], [8.702, 3.854, 23.633], [4.891, 3.865, 22.109], [8.706, 7.358, 23.64], [7.554, 2.105, 23.21], [1.398, 6.189, 15.906], [8.381, 8.1, 14.588], [4.953, 0.628, 15.839], [2.306, 2.112, 23.211], [3.982, 7.265, 18.13], [1.01, 3.862, 23.585], [9.028, 9.106, 21.823], [9.23, 7.342, 18.507], [10.288, 2.219, 17.842], [10.146, 7.358, 22.115], [10.142, 3.857, 22.11], [1.057, 9.101, 21.632], [7.557, 5.607, 23.212], [0.694, 8.0, 15.631], [6.525, 9.213, 19.484], [3.458, 7.364, 23.642], [1.127, 2.049, 19.539], [10.378, 9.004, 18.269], [2.341, 3.615, 19.881], [5.298, 0.331, 20.059], [6.305, 9.104, 21.628], [6.265, 7.358, 23.586], [0.912, 2.595, 15.917], [10.371, 4.04, 19.776], [6.26, 3.861, 23.583], [2.306, 5.613, 23.215], [8.812, 10.337, 15.902], [1.053, 2.106, 21.627], [7.549, 3.572, 19.116], [6.191, 2.071, 19.49], [6.304, 5.608, 21.627], [1.152, 4.397, 15.174], [1.054, 5.606, 21.63], [0.841, 0.243, 16.744], [3.229, 5.421, 18.625], [3.452, 0.364, 23.634], [9.026, 2.105, 21.819], [5.2, 9.04, 18.098], [1.015, 7.357, 23.59], [1.011, 0.362, 23.585], [7.933, 8.836, 17.709], [6.559, 5.662, 19.429], [5.129, 7.238, 19.931], [10.142, 0.356, 22.11], [3.728, 3.743, 18.804], [8.83, 3.333, 13.152], [0.084, 9.787, 15.045], [10.17, 0.61, 19.88], [9.212, 3.984, 18.063], [2.73, 2.325, 14.559], [8.21, 5.7, 17.954], [0.404, 5.796, 17.682], [7.61, 8.952, 15.903], [4.782, 9.539, 16.421], [4.139, 2.356, 16.067], [8.854, 4.375, 14.537], [0.545, 1.247, 14.404], [1.873, 1.646, 12.842], [0.23, 9.4, 13.093], [9.299, 3.573, 16.038], [3.165, 8.958, 16.844], [8.312, 9.986, 12.189], [2.243, 7.69, 19.06], [5.946, 8.456, 15.68], [5.112, 3.957, 15.541], [7.346, 5.565, 14.707]]}, "structure_after_r2SCAN": {"cell_angstrom": [10.5, 10.5, 29.0], "elements": "Si O O Si O O Si O O O O O O O O O O O Si Si O Si O O O O Si Si O O Si O O Si Si O Si O Si Si O O O O Si Si O O O O O O O Si Si O O O Si Si Si O O Si O O O Si O O O Si O Hf Hf O Hf O O O Hf O O Hf O O O O O O Hf Hf Hf O O O O Hf O Hf Hf O O Hf Hf O O Hf O Hf Hf O Hf O Hf O Hf O O O O O Hf O O Hf O O O Hf O O O O O O O O O O O Hf O Hf Al O Sn O Sn O O O Al Al Sn Al O Sn O O O O O O O O", "tags": "1101100101110010011011110110010001000101000001111001001000110110100010101112221221122122211212112222111212211222211211112211221211212112212211121111111111111111111111", "positions_angstrom": [[4.321, 9.885, 11.584], [3.306, 6.72, 9.844], [6.627, 9.704, 5.501], [9.13, 2.499, 11.71], [2.594, 2.757, 17.024], [6.718, 4.893, 7.695], [4.509, 2.993, 8.408], [5.885, 2.924, 9.255], [7.6, 8.615, 7.793], [10.223, 1.274, 12.012], [4.714, 6.479, 13.85], [7.208, 9.964, 9.896], [5.556, 5.339, 5.358], [1.045, 4.351, 6.019], [4.107, 9.832, 9.978], [8.348, 3.036, 8.358], [1.243, 9.675, 5.632], [7.412, 4.841, 10.242], [1.982, 6.412, 10.756], [0.204, 8.68, 6.408], [4.486, 8.366, 12.074], [7.196, 0.263, 11.298], [3.061, 0.079, 12.302], [0.99, 7.611, 10.391], [4.457, 6.346, 7.477], [7.778, 1.776, 11.149], [4.274, 6.79, 12.371], [7.862, 9.688, 6.578], [9.864, 2.401, 6.321], [1.31, 5.009, 10.349], [4.021, 10.445, 8.518], [7.293, 3.114, 5.91], [2.915, 6.08, 5.385], [0.93, 3.462, 10.008], [3.371, 5.82, 8.54], [4.822, 3.277, 6.829], [7.117, 3.914, 8.939], [9.034, 7.896, 9.762], [1.555, 5.878, 6.274], [6.779, 6.144, 10.998], [3.652, 4.265, 8.958], [3.831, 10.454, 5.397], [1.917, 5.953, 7.855], [3.85, 1.557, 8.607], [6.113, 4.17, 6.356], [9.914, 10.159, 11.897], [6.573, 7.366, 9.948], [9.793, 5.779, 13.842], [5.704, 0.21, 11.902], [1.891, 1.73, 6.25], [5.171, 9.845, 7.536], [1.916, 2.548, 10.965], [8.015, 0.734, 7.067], [0.844, 2.901, 6.755], [8.4, 6.597, 13.716], [9.223, 9.119, 5.9], [2.683, 10.059, 7.682], [0.941, 3.118, 8.368], [-0.007, 8.55, 9.56], [7.572, 8.474, 9.37], [2.395, 0.167, 6.195], [2.664, 6.422, 12.229], [7.737, 6.626, 12.229], [8.362, 2.306, 6.887], [10.42, 9.942, 10.38], [4.749, 7.971, 5.479], [0.517, 7.113, 6.017], [4.431, 6.442, 5.863], [5.271, 5.833, 11.487], [0.293, 8.938, 8.016], [9.904, 3.324, 10.564], [5.069, 9.499, 5.937], [2.562, 0.45, 18.895], [1.96, 9.354, 17.975], [9.476, 0.053, 17.83], [3.938, 8.933, 21.582], [5.055, 7.185, 21.871], [6.42, 0.182, 23.343], [10.506, 6.804, 19.796], [3.936, 5.439, 21.582], [5.053, 0.184, 21.868], [5.788, 5.859, 17.419], [4.987, 2.391, 17.786], [7.719, 8.928, 22.972], [3.938, 1.936, 21.58], [7.814, 7.234, 19.573], [9.188, 5.431, 21.583], [6.464, 1.928, 21.385], [8.863, 0.178, 23.394], [3.463, 6.156, 16.066], [5.511, 5.628, 15.385], [2.47, 8.932, 22.976], [1.575, 5.462, 19.348], [3.614, 3.686, 23.395], [7.67, 0.439, 18.661], [5.296, 3.804, 19.749], [8.863, 3.676, 23.392], [5.052, 3.687, 21.868], [8.868, 7.18, 23.4], [7.715, 1.927, 22.969], [1.521, 6.035, 15.672], [8.562, 7.994, 14.47], [4.982, 0.465, 15.593], [2.467, 1.934, 22.971], [4.112, 7.098, 17.903], [1.171, 3.684, 23.344], [9.189, 8.928, 21.582], [9.368, 7.176, 18.29], [10.424, 2.05, 17.641], [10.307, 7.18, 21.874], [10.303, 3.679, 21.869], [1.218, 8.923, 21.391], [7.718, 5.429, 22.972], [0.817, 7.857, 15.452], [6.644, 9.025, 19.246], [3.619, 7.186, 23.402], [1.306, 1.884, 19.311], [10.496, 8.843, 18.053], [2.507, 3.444, 19.678], [5.437, 0.155, 19.81], [6.466, 8.926, 21.387], [6.426, 7.18, 23.345], [1.006, 2.471, 15.748], [10.53, 3.865, 19.558], [6.421, 3.683, 23.343], [2.467, 5.435, 22.974], [8.921, 10.244, 15.728], [1.214, 1.928, 21.387], [7.693, 3.391, 18.914], [6.321, 1.888, 19.263], [6.465, 5.43, 21.386], [1.188, 4.259, 14.932], [1.216, 5.428, 21.389], [0.988, 0.081, 16.54], [3.392, 5.26, 18.43], [3.613, 0.186, 23.393], [9.187, 1.927, 21.579], [5.32, 8.871, 17.854], [1.176, 7.179, 23.35], [1.172, 0.184, 23.344], [8.048, 8.686, 17.512], [6.708, 5.489, 19.209], [5.29, 7.08, 19.685], [10.303, 0.178, 21.869], [3.872, 3.584, 18.584], [8.841, 3.248, 13.071], [0.178, 9.64, 14.896], [10.344, 0.441, 19.656], [9.354, 3.812, 17.891], [2.825, 2.267, 14.382], [8.353, 5.516, 17.762], [0.561, 5.621, 17.452], [7.724, 8.86, 15.725], [4.874, 9.377, 16.185], [4.236, 2.202, 15.859], [9.0, 4.299, 14.417], [0.646, 1.13, 14.261], [1.922, 1.594, 12.713], [0.277, 9.324, 12.946], [9.423, 3.442, 15.886], [3.278, 8.751, 16.616], [8.326, 9.984, 12.193], [2.385, 7.515, 18.84], [6.086, 8.379, 15.439], [5.249, 3.747, 15.254], [7.499, 5.468, 14.614]]}, "run_times": ["melt and quench of 2 cells with the learned potential PET-MAD, 64 runs (166 atoms): 2,218 to 4,771 s each on 4 vCPUs (AMD EPYC, Intel Xeon).", "r²SCAN relaxation, 128 runs (166 atoms): 93 to 1,556 s each on 16 vCPUs (AMD EPYC, Intel Xeon).", "HSE06 single point, 4 runs (166 atoms): 420 to 564 s each on 16 vCPUs (AMD EPYC)."]}